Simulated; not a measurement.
{"formula": "BaLaZn2Ge2", "space_group": "P-3m1", "property": "surface energy and work function", "of": {"face": "(1 0 -1 0)", "termination": "half a plane of BaLa, with ZnGe at 1.25 Å beneath it as cut"}, "method": {"name": "r²SCAN on a slab", "program": "dft", "known_error": "In our r²SCAN tests, work functions were 0.2 eV too low on average and up to 0.7 (37 faces of 16 crystals), and five elements' mean surface energies within 21% of measurement; compounds' are untested."}, "notes": ["The surface stress is rough: in our test on one face of a metal, it went from 0.8 to 1.9 N/m with the mesh and the thickness.", "The cut leaves half of one plane on each side, and a face that ends in a whole plane can have very different values.", "The cut breaks 7.4 Ba–Ba (4.33 Å), 7.4 Ba–Ge (3.55 Å), 7.4 Ba–Zn (3.60 Å), 7.4 La–Ge (3.30 Å), 7.4 La–Zn (3.25 Å) and 4.9 Zn–Ge (2.50 Å) bonds per nm², for the two new faces together.", "The slab is bare and stoichiometric. A learned potential (PET-OMat) chose its cut and starting positions, from which r²SCAN relaxed it. A reconstruction may have been missed, and no other thickness was tried."], "caution": "Some of these results are doubtful; see the notes after them.", "values": {"surface_energy_J_per_m2": 1.15, "work_function_eV": 1.68, "tensile_surface_stress_averaged_over_directions_N_per_m": 0.7, "outer_atoms_move_out_from_slab_middle_A": {"Ba": -0.02, "La": -0.16}}, "structure": {"cell": {"a": 4.331, "c": 9.343}, "sites": [["Ba", "1a", 0, 0, 0], ["La", "1b", 0, 0, 0.5], ["Zn", "2d", "1/3", "2/3", 0.2772], ["Ge", "2d", "1/3", "2/3", 0.7309]], "relaxed_in": "r²SCAN", "starting_structure": "a calculated one from the Alexandria database", "slab": {"atoms": 48, "thickness_A": 15.0, "surface_cell": {"a": 8.66, "b": 9.34, "gamma": 90.0}}}, "ground_state": {"method": "r²SCAN", "program": "dft", "energy_above_hull_meV_per_atom": 5, "magnetic_order": "none"}, "notes_on_the_results": {"notes": ["Those differ slightly, which adds to the error of any difference between the runs, and can by itself fail a check.", "Another cut of this face gives 1.23 J/m²."]}, "run_times": {"this_property": ["The learned potential PET-OMat, first guess at the structure, which DFT may not use (6 atoms): 9 s on 4 vCPUs (AMD EPYC).", "The learned potential PET-OMat, screening and relaxations of candidate slabs, 3 runs (at most 112 atoms): from 40 s (1 face) to 3.5 min (13 faces) on 16 vCPUs (AMD EPYC), summing to 5.4 min.", "r²SCAN relaxation in a fixed cell, 6 runs (cell with vacuum): from 25 s (12 atoms, 81 k-points, 7 steps) to 2.6 min (24 atoms, 36 k-points, 6 steps) on 16 vCPUs, summing to 5.8 min.", "r²SCAN single point, 4 runs: from 18 s (6 atoms, 1,183 k-points) to 74 s (6 atoms, 1,482 k-points) on 4 vCPUs (Intel Xeon), summing to 3.5 min.", "r²SCAN single point, 7 runs: from 16 s (12 atoms, 728 k-points) to 1.9 min (24 atoms, 78 k-points, cell with vacuum) on 16 vCPUs, summing to 6.1 min.", "r²SCAN single point (24 atoms, 104 k-points, cell with vacuum): 55 s on 16 vCPUs (AMD EPYC).", "Together these used 5.1 vCPU-hours.", "These runs were for 6 cuts of its faces together."]}}